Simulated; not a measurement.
{"formula": "SrAg2GeSe2S2", "space_group": "C2", "property": "large polarons", "method": {"name": "r²SCAN, by Fröhlich's model and Feynman's solution of it, from the band masses, the Born charges and the vibrations at Γ", "program": "dft", "known_error": "In our tests on six simple semiconductors and halides, the electrons' coupling lay within 20% of the value that follows from measurements in five (listed by Devreese, arXiv:cond-mat/0004497) and was half of it in CuCl (whose measured phonon we took from memory), and holes, edges of d or f bands and compounds of Pb, Bi or Po weren't tested."}, "notes": ["Spin–orbit coupling is left out. Where an edge is made of the levels of Se, other than s levels, it can change that carrier's mass severalfold, and the other values change with the mass.", "Masses are in electron masses, at the polar phonons' energy from each band edge, and α is the Fröhlich coupling. The model leaves out short-range forces, which can trap a carrier whatever its α.", "Here k is in the reciprocal vectors of the cell that is given.", "The remaining notes are on the crystal's structure and ground state.", "r²SCAN puts Cu's and Ag's filled d levels too high, so such a compound's gap is typically 0.6 to 1.1 eV too narrow, and can close."], "caution": "Some of these results are doubtful; see the notes after them.", "values": {"electron_frohlich_coupling": 1.13, "electron_polaron_binding_meV": 21, "electron_polaron_mass_m_e": 0.29, "hole_frohlich_coupling": 1.45, "hole_polaron_binding_meV": 28, "hole_polaron_mass_m_e": 0.52, "mean_longitudinal_polar_phonon_meV": 19}, "structure": {"cell": {"a": 10.481, "b": 6.945, "c": 7.131, "beta": 131.74}, "sites": [["Ag", "4c", 0.1929, 0, 0.6766], ["Sr", "2a", 0, 1.0054, 0], ["Ge", "2b", 0, 0.4947, 0.5], ["Se", "4c", 0.1655, 0.6952, 0.8589], ["S", "4c", 0.1682, 0.3133, 0.4857]], "relaxed_in": "r²SCAN", "starting_structure": "a calculated one from the Open Quantum Materials Database"}, "ground_state": {"method": "r²SCAN", "program": "dft", "energy_above_hull_meV_per_atom": 7, "magnetic_order": "none"}, "notes_on_the_results": {"notes": ["ε∞ is 6.59 and ε₀ is 14.2, and 1/ε∞ − 1/ε₀, as a mean over directions, is 0.0802. The longitudinal polar modes that screen most lie between 9 and 47 meV. One mean stands for them only roughly.", "Electrons, at Γ: the conductivity mass is 0.24, and α uses ⟨√m⟩² = 0.25. Summed over the polar modes, α is 1.13, and with a mean phonon of 19 meV the length √(ħ/2mω) is 28.7 Å. The polaron is bound by 21.4 meV, and its mass is 0.29. Another valley at the zone-boundary point k = (1, 0, 0), 0.07 eV further from the gap, is left out.", "Holes, at the zone-boundary point k = (1, 0, 0): the conductivity mass is 0.39, and α uses ⟨√m⟩² = 0.41. Summed over the polar modes, α is 1.45, and with a mean phonon of 19 meV the length √(ħ/2mω) is 22.2 Å. The polaron is bound by 27.6 meV, and its mass is 0.52.", "With so narrow a calculated gap, ε∞ and a light band's mass can be far off, and the polarons' values with them."]}, "run_times": {"this_property": ["r²SCAN DFPT Γ-point phonons, permittivity and Born charges with their ground state (8 atoms, 192 k-points, 726-point k-mesh for the density and further k-points of its own for the field's response): 3.7 min on 16 vCPUs (Intel Xeon).", "r²SCAN single point with band energies, 4 runs (8 atoms, 5×5×5 k-mesh): from 14 s (bands at 5 k-points) to 67 s (bands at 105 k-points) on 4 vCPUs (AMD EPYC), summing to 2.7 min.", "Together these used 70 vCPU-minutes."]}}